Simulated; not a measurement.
{"formula": "HfTaFe2", "space_group": "P4/mmm", "property": "optical response and colour of a metal", "method": {"name": "r²SCAN", "program": "dft", "known_error": "In our tests on 21 metals, its reflectance near 633 nm missed the measured one by 4 percentage points in the median, but by 19 to 28 in copper, TiN and AuAl₂, and in an earlier test by 38 in VN."}, "notes": ["The spectrum is that of independent particles, without local fields or spin–orbit coupling. The free electrons' damping isn't calculated, but taken as 0.1 eV. The transitions between bands are smeared by 0.1 eV, and their lifetimes, which would smooth peaks and dips, are left out.", "A reflectance is a flat surface's at normal incidence, and the colour is that of its mirror reflection in daylight. They and ε are means over polarisations. The film is free-standing and has that mean ε, and the sunlight is AM1.5G. The sphere is far smaller than the wavelength, and a value for a range is a mean over photon energy.", "These are the figures of the magnetic order that is given, and can change much with that order. The plasma energy and colour can be far off if the moments are false. Its magnetic order, with its orbitals, has less symmetry than the structure, and so adds to any difference between polarisations. Domains, or warmth, would average that part out.", "The lowest plasmon is taken as the first energy at which ε₁ rises through zero with an ε₂ under 2, or under 5 if that zero is sharp. The strongest peak of energy loss can lie far higher. Over 8 eV ε₁ often grazes zero, so the plasmon can be many eV wide, and another zero could have counted. Its energy hasn't been tested against measurement.", "The remaining notes are on the crystal's structure and ground state.", "r²SCAN puts the magnetic metals Cr, Fe and Co too low in energy beside many of their compounds, so one that has been made can seem unstable, most of all where that element is among its competing phases.", "r²SCAN can give a metal moments that are too large, or that the real one lacks, and can choose the wrong order."], "caution": "The crystal's structure or ground state is in some doubt; see the notes after the results.", "structure": {"cell": {"a": 3.08, "c": 6.284}, "sites": [["Hf", "1a", 0, 0, 0], ["Ta", "1b", 0, 0, 0.5], ["Fe", "2h", 0.5, 0.5, 0.2638]], "relaxed_in": "r²SCAN", "starting_structure": "a calculated one from the Alexandria database"}, "values": {"unscreened_plasma_energy_of_free_electrons_eV": 3.99, "polarisation_of_plasmon_and_onset": "none, as they are those of the mean ε", "lowest_plasmon_eV": 20.29, "interband_onset_eV": null, "reflectance_percent": {"450 nm": 53, "550 nm": 52, "633 nm": 54, "650 nm": 54}, "permittivity_at_633_nm": {"ε1": 6.9, "ε2": 25}, "interband_ε2": {"0.5 eV": 55, "0.75 eV": 26, "1 eV": 26, "1.25 eV": 26, "1.5 eV": 23, "2 eV": 24, "3 eV": 20, "5 eV": 13}, "colour_CIELAB": {"L*": 77, "a*": 2, "b*": 0, "C*": 2}, "sunlight_absorbed_by_an_opaque_piece_percent": 44, "daylight_through_a_10_nm_film_percent": 19, "width_of_hyperbolic_range_eV": null, "absorption_of_a_small_sphere_in_water_um2_per_um3": {"400 to 700 nm": 10, "700 to 1350 nm": 4.8}, "mean_interband_ε2_from_800_to_2500_nm": 28}, "ground_state": {"method": "r²SCAN", "program": "dft", "energy_above_hull_meV_per_atom": 103, "magnetic_order": "antiferromagnetic"}, "notes_on_the_results": {"notes": ["The free electrons' plasma energy is 3.99 eV (4.1 across c and 3.9 along c). The mean ε₁ first rises through zero at 0.90 eV, but with an ε₂ of 26 that is too damped to count as a plasmon. The lowest zero that is sharp, or has little loss, is the plasmon at 20.29 eV.", "The mean ε₂ of the transitions between bands is already over 1 at 0.3 eV, the lowest energy that is looked at, so no onset is given. A clear window, in which it stays under 1 just above the plasmon, is looked for only where the plasmon lies under 5 eV.", "The absorption of a small sphere of it in water has no strong, clear peak between 0.5 and 5 eV, but rises to 42 μm² per μm³ by 5 eV. The sphere's plasmon needs ε₁ near −3.5 and a small ε₂.", "From 3.30 eV to 3.88 eV, ε₁ is negative for one polarisation and positive for another, and that is the widest of several such stretches. But to count as hyperbolic it has to be larger in size than ε₂ in both, and no such range is 0.05 eV wide. Within that stretch it comes nearest at 3.49 eV, where ε is 0.13 + 19i across c and 0.82 + 20i along c.", "The order of its spins splits polarisations that the structure makes alike, so its contrast between polarisations and any hyperbolic range may owe something to that order, and aren't given as values.", "The remaining notes are on the crystal's structure and ground state.", "In its magnetic order, a distortion strains the crystal by up to 1.1%, which is averaged out in the structure that is given."]}, "run_times": {"this_property": ["r²SCAN single point with independent-particle optics (8 atoms, 1,792 k-points, 896-point k-mesh for the optics, 150 bands, k·p interpolation between the k-points, spin-polarised): 2.5 min on 16 vCPUs (AMD EPYC)."]}}